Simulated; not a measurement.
{"formula": "FeNi14Rh", "space_group": "Amm2", "property": "electric field gradients and quadrupole couplings", "method": {"name": "r²SCAN", "program": "dft", "known_error": "In our tests on 74 crystals, none a known magnet or with a U, 83 quadrupole couplings lay typically 10% from the measured ones, but small ones can be far off, and in four salts with nearly degenerate d orbitals Fe's Mössbauer splittings were mostly 1.6 to 3 times too large."}, "notes": ["The gradients are those of the magnetic state, whose order, uneven filling of the orbitals or slight distortion can give a site a gradient or an asymmetry that the structure's symmetry forbids. An NQR line leaves out the hyperfine field of that order, which would split it.", "The remaining notes are on the crystal's structure and ground state.", "r²SCAN puts the magnetic metals Cr, Fe and Co too low in energy beside many of their compounds, so one that has been made can seem unstable, most of all where that element is among its competing phases.", "r²SCAN can give a metal moments that are too large, or that the real one lacks, and can choose the wrong order."], "caution": "Some of these results are doubtful; see the notes after them.", "structure": {"cell": {"a": 8.129, "b": 4.973, "c": 8.625}, "sites": [["Fe", "2a", 0, 0, 0], ["Ni", "2b", 0.5, 0, 0.1677], ["Ni", "2b", 0.5, 0, 0.6674], ["Ni", "4c", 0.2504, 0, 0.835], ["Ni", "4c", 0.2535, 0, 0.3329], ["Ni", "4d", 0, 0.249, 0.2488], ["Ni", "4e", 0.5, 0.2504, 0.9165], ["Ni", "8f", 0.2541, 0.247, 0.0847], ["Rh", "2a", 0, 0, 0.4986]], "relaxed_in": "r²SCAN", "starting_structure": "a calculated one from the Alexandria database"}, "values": {"sites": null}, "ground_state": {"method": "r²SCAN", "program": "dft", "energy_above_hull_meV_per_atom": 32, "magnetic_order": "ferromagnetic"}, "notes_on_the_results": {"notes": ["The gradients are for atoms at rest. Vzz is the tensor's principal value of largest size, in 10²¹ V/m², and η its asymmetry. C_Q is the size of eQVzz/h, for ⁶¹Ni, which has spin 3/2 and Q = +162 mb (Stone, IAEA, INDC(NDS)-0833, 2021). A site's number counts its element's sites in the structure's order. None is given as a value, since a gradient at Ni didn't settle.", "At Ni1, Vzz = −1.64 along a and η = 0.14, so ⁶¹Ni has C_Q = 6.43 MHz and its NQR line at 3.23 MHz. A coarser mesh of k-points changes it by 7%.", "At Ni2, Vzz = +2.20 along a and η = 0.05, so ⁶¹Ni has C_Q = 8.62 MHz and its NQR line at 4.31 MHz.", "At Ni3, Vzz = +2.49 at 39° to its shortest bond (to Ni) and η = 0.53, so ⁶¹Ni has C_Q = 9.77 MHz and its NQR line at 5.11 MHz.", "At Ni4, Vzz = +1.28 at 82° to its shortest bond (to Ni) and η = 0.94, so ⁶¹Ni has C_Q = 5.02 MHz and its NQR line at 2.86 MHz.", "At Ni5, Vzz = −0.99 towards a neighbouring Rh and η = 0.68, so ⁶¹Ni has C_Q = 3.88 MHz and its NQR line at 2.08 MHz. A coarser mesh of k-points changes it by 5%.", "The gradient at Ni6 didn't settle, since its Vzz of about +0.30 changes by 0.10 on a coarser mesh of k-points.", "At Ni7, Vzz = −1.79 at 39° to its shortest bond (to Ni) and η = 0.65, so ⁶¹Ni has C_Q = 7.00 MHz and its NQR line at 3.74 MHz.", "By Löwdin's projections, Ni2's d orbitals hold 8.79 electrons, and dxy + dx²−y² − (dxz + dyz)/2 − dz² is +0.07, with z along the axis of Vzz; Ni3's d orbitals hold 8.80 electrons, and dxy + dx²−y² − (dxz + dyz)/2 − dz² is +0.08, with z along the axis of Vzz; Ni7's d orbitals hold 8.79 electrons, and dxy + dx²−y² − (dxz + dyz)/2 − dz² is −0.04, with z along the axis of Vzz. These counts move charge from anions to cations, so they compare only between sites with like neighbours, and to about 0.03 electron. A positive imbalance makes Vzz more positive, but uneven p orbitals, which aren't counted, often outweigh it.", "Vzz at other sites: Fe −1.71, Rh +1.12.", "At another element's site that isn't called unsure, a coarser mesh of k-points may change the gradient by up to a quarter, or by 0.04 × 10²¹ V/m² where it is small.", "The remaining notes are on the crystal's structure and ground state.", "The ground state leaves out spin–orbit coupling, which is strong on Rh, and can change or remove the moments, and with them the order and any gap."]}, "run_times": {"this_property": ["r²SCAN single point with electric field gradients, 2 runs (16 atoms, spin-polarised): 1.8 min (480 k-points) and 3.8 min (1,080 k-points) on 16 vCPUs (AMD EPYC).", "r²SCAN single point (16 atoms, 1,296 k-points, spin-polarised): 4.2 min on 16 vCPUs (AMD EPYC).", "Together these used 2.6 vCPU-hours."]}}